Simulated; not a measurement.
{"formula": "AgInBi2", "space_group": "P4/mmm", "property": "orbital make-up of the electronic states", "method": {"name": "r²SCAN+rVV10, with Löwdin's projections of the states", "program": "our DFT code", "known_error": "In our tests on 61 crystals, our DFT code and VASP agreed within 0.05 eV on a centre and 1 point on a share nine times in ten, but another choice of orbitals often changes a share by 10 to 60% of itself, and typically moves a centre by 0.1 eV, or by 0.3 for an early metal's d and 0.7 for a metal's p."}, "notes": ["Our DFT code projects the states on free atoms' orbitals, made orthogonal by Löwdin's method, and our own script averages over energy, so counts and shares are approximate.", "A shell's centre is the mean energy of the middle 80% of its filled states, over all its element's atoms, and its marks are the means around their 10% and 90% points. Its count includes its share of the bonds, so a formally empty shell has one too.", "Energies are from the Fermi level, and states are counted down to −12 eV, or −17 for In 5s, In 5p, Bi 6s and Bi 6p. A shell may have gaps between its marks, so its centre is a mean and needn't be a level. Weight in a distant band can pull a mark far out, and the centre too.", "Densities of states are of both spins, and are converged to about 5%, except beside narrow peaks and in dips. Those at the Fermi level are averaged over about 0.1 eV, so beside a steep edge they take in its tail.", "The rest of the states lies in shells that aren't named, such as most elements' outer s, or in no orbital, as between the atoms. Most metals' empty p shells aren't projected on, so their neighbours' counts and shares take in part of that weight.", "These states are calculated without spin–orbit coupling, which would split Bi 6p and In 5p."], "structure": {"cell": {"a": 3.427, "c": 9.036}, "sites": [["Ag", "1a", 0, 0, 0], ["In", "1b", 0, 0, 0.5], ["Bi", "2h", 0.5, 0.5, 0.2215]], "relaxed_in": "r²SCAN+rVV10", "starting_structure": "a calculated one from the Alexandria database"}, "values": {"filled_shells": {"Ag 4d": {"electrons_per_atom": 9.8, "centre_eV": -5.13, "lower_mark_eV": -5.7, "upper_mark_eV": -4.2}, "In 5s": {"electrons_per_atom": 1.6, "centre_eV": -4.41, "lower_mark_eV": -7.1, "upper_mark_eV": -1.1}, "In 5p": {"electrons_per_atom": 1.5, "centre_eV": null, "lower_mark_eV": null, "upper_mark_eV": -0.7}, "Bi 6s": {"electrons_per_atom": 1.9, "centre_eV": -10.93, "lower_mark_eV": -12.6, "upper_mark_eV": -4.7}, "Bi 6p": {"electrons_per_atom": 3.2, "centre_eV": -3.11, "lower_mark_eV": -6.8, "upper_mark_eV": -0.6}}, "states_at_the_fermi_level_per_eV_per_atom": 0.38, "mean_states_per_eV_per_atom_in_ranges_from_the_fermi_level": {"−1.5 to 0 eV": 0.41, "−0.3 to 0 eV": 0.36, "0 to 0.3 eV": 0.41, "0 to 1.5 eV": 0.49}, "shares_at_the_fermi_level_percent": {"Bi 6p": 66, "In 5p": 12, "In 5s": 9, "Bi 6s": 4, "Ag 4d": 4, "the rest": 5}, "states_at_the_fermi_level_per_eV_per_atom_of_its_element": {"Ag 4d": 0.055, "In 5s": 0.13, "In 5p": 0.19, "Bi 6s": 0.03, "Bi 6p": 0.5}}, "ground_state": {"method": "r²SCAN+rVV10", "program": "our DFT code", "energy_above_hull_meV_per_atom": 155, "magnetic_order": "none"}, "notes_on_the_results": {"notes": ["Part of In 5p lies far down, among the s bands, which pull its lower mark down to −11.8 eV, and can pull its centre too, which comes out at −4.09 eV, so neither is given as a value.", "Within 1.5 eV of the Fermi level the density of states, per eV and atom and averaged over about 0.1 eV, is highest (0.57) at +1.20 eV. Within 1.5 eV of the Fermi level it is lowest (0.33) at −1.05 eV."]}, "run_times": {"this_property": ["Our DFT code, r²SCAN+rVV10 single point with density of states (4 atoms, 400 k-points, 2,888-point k-mesh for the density of states): 28 s on 4 vCPUs (AMD EPYC)."]}}